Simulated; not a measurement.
{"formula": "Rb5CoO2Se", "space_group": "P4/mmm", "property": "magnetic ground state among collinear orders", "method": {"name": "r²SCAN+rVV10", "program": "dft", "known_error": "On insulators without a U in our tests, it told rightly whether a magnet has a net moment or is an antiferromagnet in 124 of 135, missed measured ordered moments by 0.4 μB on average, and gave an order to 9 of 22 that really have none. Its competing phases and elements may have used any of our builds. Put on one zero, their energies agreed within 0.13 meV per atom in nine of ten, but about one magnetic run in fifty ended in another state."}, "notes": ["The moments are spins alone, and a site's is that within a sphere whose radius is about 0.4 of its atom's shortest bond.", "Without a U, the gap in r²SCAN+rVV10 of a compound with moments on an open d shell can be several times too narrow."], "caution": "Some of these results are doubtful; see the notes after them.", "values": {"magnetic_order": "antiferromagnetic", "kind_of_order_is_decided_in_this_method": true, "net_moment_μB_per_formula_unit": 0.0, "site_moments_μB": {"Co": [1.69, -1.69], "O": [0.15, -0.15]}, "list_of_orders": [{"order": "the ground state's order (spins opposed in all of the Co–Co pairs at 5.53 Å and all at 8.99 Å)", "energy_meV_per_magnetic_atom": -4.6}, {"order": "spins opposed in all of the Co–Co pairs at 5.53 Å and none at 8.99 Å", "energy_meV_per_magnetic_atom": -4.5}, {"order": "spins opposed in half of the Co–Co pairs at 5.53 Å and all at 8.99 Å", "energy_meV_per_magnetic_atom": -3.3}, {"order": "spins opposed in half of the Co–Co pairs at 5.53 Å and none at 8.99 Å", "energy_meV_per_magnetic_atom": -3.2}, {"order": "parallel spins", "energy_meV_per_magnetic_atom": 0}]}, "structure": {"cell": {"a": 5.531, "c": 8.994}, "sites": [["Rb", "1a", 0, 0, 0], ["Rb", "4i", 0, 0.5, 0.2645], ["Co", "1b", 0, 0, 0.5], ["O", "2g", 0, 0, 0.3072], ["Se", "1c", 0.5, 0.5, 0]], "relaxed_in": "r²SCAN+rVV10", "starting_structure": "a calculated one from the Alexandria database"}, "ground_state": {"method": "r²SCAN+rVV10", "program": "dft", "energy_above_hull_meV_per_atom": 0}, "notes_on_the_results": {"notes": ["By their coarse meshes of k-points, the list's energies can be several meV off.", "Spins are opposed in all of the Co–Co pairs at 5.53 Å and in none at 7.82 Å. The spins form alternating (111) layers, 3.6 Å apart.", "This is the lowest state found from seven collinear starts. The list's distances and energies, per Co, are from rougher runs with fewer k-points, on the structure relaxed from parallel spins. With the full k-points, and relaxed only where that promised a gain, this state lies 4.6 meV per Co below parallel spins. Relaxing this order promised next to no gain, so its structure is the one to which the parallel start relaxed. The list leaves out further states, from −0.1 up."]}}